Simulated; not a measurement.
{"formula": "Rb5NaF6", "space_group": "C2/m", "property": "band gap", "method": {"name": "HSE06, without phonons or spin–orbit coupling, but for the values that name the coupling", "program": "dft"}, "notes": ["Coordinates of k are in the reciprocal axes of the conventional cell."], "structure": {"cell": {"a": 6.733, "b": 11.649, "c": 6.691, "beta": 109.65}, "sites": [["Rb", "2a", 0, 0, 0], ["Rb", "4g", 0, 0.3324, 0], ["Rb", "4h", 0, 0.1665, 0.5], ["Na", "2d", 0, 0.5, 0.5], ["F", "4i", 0.2767, 0, 0.7311], ["F", "8j", 0.2298, 0.3482, 0.7336]], "relaxed_in": "r²SCAN", "starting_structure": "a calculated one from the Alexandria database"}, "values": {"band_gap_eV": 7.6, "gap_type": "direct", "valence_top_at": "Γ", "conduction_bottom_at": "Γ", "least_direct_gap_eV": 7.6, "band_gap_with_spin_orbit_eV": 7.59}, "ground_state": {"method": "r²SCAN", "program": "dft", "energy_above_hull_meV_per_atom": 42, "band_gap_eV": 6.33, "magnetic_order": "none"}, "notes_on_the_results": {"notes": ["The valence bands are as high at the zone-boundary point k = (0, 1, 0), to within 0.01 eV.", "The gap with spin–orbit coupling is HSE06's, less the 0.01 eV that the coupling takes from the gap in r²SCAN on this structure."], "on_the_method": {"known_error": "In our tests on 19 halides to which it gave over 6 eV, HSE06 was 2 eV narrower than the measured gap on average."}}, "run_times": {"this_property": ["HSE06 single point with band energies (12 atoms, 3×3×3 k-mesh, bands at 8 k-points): 17 s on 16 vCPUs (Intel Xeon).", "r²SCAN+SOC single point with band energies (12 atoms, 36 k-points, with a search for the band edges over many further k-points): 26 s on 16 vCPUs (Intel Xeon).", "Together these used 11 vCPU-minutes.", "Of these, the runs added for a study of the band edges with spin–orbit coupling (methods run: r²SCAN+SOC) used 6.9 vCPU-minutes.", "A calculation may also rest on runs that weren't added for it."]}}